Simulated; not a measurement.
{"formula": "La3BO3N2", "space_group": "Pnma", "property": "point defect", "of": {"defect": "S on N's site", "site": ["N", "4c", 0.2329, 0.25, 0.5319]}, "method": {"name": "r²SCAN supercell at one k-point, searched from several starting structures in PBEsol, relaxed in VASP, given its energies by single points in our DFT code, corrected for its size, and set against HSE06's band edges", "program": "VASP 6.6.1 for the supercells' structures, with our DFT code for their energies, our DFT code for the band edges and the permittivity, and pydefect 0.10.1 for the correction", "known_error": "Twenty donors' levels were 0.15 eV from measured ones on average, but the seven deeper than 0.1 eV were 0.4 off and the worst 1.4; formation energies were 0.5 eV off for Schottky and Frenkel pairs, nearly all in halides, and a like calculation of neutral oxygen vacancies was 0.8 eV off. All those tests but the oxygen vacancies' had VASP's energies for the supercells, and not our DFT code's. The cells weren't relaxed again in our DFT code, which would usually change the energies only slightly."}, "notes": ["Only the nearest neighbours are listed, so longer bonds may be left out.", "The remaining notes are on the crystal's structure and ground state.", "The gap in r²SCAN is typically 20 to 30% too narrow, by our tests."], "caution": "Some of these results are doubtful; see the notes after them.", "values": {"host_band_gap_eV": 2.15, "stable_charges": [1, 0], "further_charges_may_be_stable": true, "transition_levels": [{"charges": "+1/0", "above_valence_band_eV": 2.13, "below_conduction_band_eV": 0.02, "kind": "shallow donor"}], "formation_energy_with_fermi_level_at_valence_band_top_eV": {"+1": 0.55, "0": 2.68}, "formation_energy_with_fermi_level_in_mid_gap_eV": 1.62, "growth_for_these_energies": {"favours_the_defect": "most", "chemical_potentials_from_elements_at_0_K_eV": {"S": -4.18, "N": -2.24}, "in_equilibrium_with": ["the phases into which the crystal would decompose, in its place", "solid BN from the Materials Project", "solid La₆BO₆N₃ from the Materials Project", "solid LaB₆ from the Materials Project", "solid La₂O₃ from the Materials Project", "solid La₂O₂S from the Materials Project"]}}, "structure": {"cell": {"a": 12.721, "b": 3.706, "c": 11.029}, "sites": [["La", "4c", 0.1146, 0.25, 0.1101], ["La", "4c", 0.1275, 0.25, 0.7253], ["La", "4c", 0.3844, 0.25, 0.9172], ["B", "4c", 0.2902, 0.25, 0.4181], ["O", "4c", 0.4032, 0.25, 0.4211], ["O", "4c", 0.4464, 0.25, 0.7102], ["O", "4c", 0.4668, 0.25, 0.1102], ["N", "4c", 0.2329, 0.25, 0.5319], ["N", "4c", 0.2384, 0.25, 0.3002]], "relaxed_in": "r²SCAN", "starting_structure": "a calculated one from the Materials Project"}, "ground_state": {"method": "r²SCAN", "program": "our DFT code", "energy_above_hull_meV_per_atom": 7, "magnetic_order": "none"}, "notes_on_the_results": {"notes": ["Charges from +1 to −1 were calculated, in a supercell of 108 atoms whose images lie 11.0 Å apart. There, at one mean-value k-point, away from Γ, VASP relaxed ten defect structures with PBEsol, and then, with r²SCAN, the best at each charge that the defect held. A relaxation stops, often at its first step in the second functional, once it is predicted to gain under 4 meV more in the first or 8 meV in the second, and that gain is counted. One that runs out of steps may have up to 50 meV left. The size correction (after Kumagai and Oba) uses a static permittivity of 23 to 28 by axis. Of two sites it is on the one that is lowest at a charge of +1, by 0.02 eV in PBEsol. Its other charges were started only there, and on another site its levels may differ.", "Aligned by the mean electrostatic potential, HSE06's valence-band top lies 0.52 eV below r²SCAN's, and its conduction-band bottom 0.13 eV above r²SCAN's, whose gap is 1.50 eV with the supercell's settings. Unless it is said below, a deep level stays put while those edges move, so its depth changes by that edge's shift.", "The formation energies and levels are from single points in our DFT code with r²SCAN, at the same k-point, on the structures that VASP relaxed: the perfect cell's and the defect's at a charge of +1. The elements' energies are our DFT code's too, as the chemical potentials are. The structures, the spins, the orbitals that decide which states count and the band masses are VASP's. So are r²SCAN's own gap and band edges above.", "The level (+1/0) is shallow: no deeper state of its electron was found by a search that began in PBEsol, and a hydrogen-like model with a calculated band mass of 0.65 free-electron masses binds it by roughly 0.015 eV.", "At a charge of +1, it has 1 B at 1.87 Å and 1 La at 2.73 Å, where N had 1 B at 1.45 Å and 1 La at 2.52 Å.", "These energies put the crystal 7 meV per atom above its competing phases of other formulas, which is within the functional's error, so it is taken as level with them, which narrows the chemical potentials' range or fixes them.", "Much of the conduction-band bottom lies on La, whose 4f levels r²SCAN misplaces, so the defect's levels are less sure than usual. At a charge of −1 the extra electrons spread widely from each of the search's usual starting structures that settled in PBEsol, whose conduction band lies too low. So three distorted starting structures were relaxed again at a k-point where that band lies 0.65 eV higher. None gave a settled structure with those electrons localised in the gap. A DX centre isn't ruled out.", "N₂ and O₂ are taken as no richer than at 1000 K and 1 bar, and all else is at 0 K. The supercell's shape and volume were held, and the strain around this S reaches its images, so the formation energies may be too high or too low."]}, "run_times": {"this_property": ["Our DFT code, r²SCAN single point (36 atoms, 20 k-points): 28 s on 4 vCPUs (AMD EPYC).", "Our DFT code, HSE06 single point (36 atoms, 32 k-points): 4.6 min on 32 vCPUs (AMD EPYC).", "Our DFT code, r²SCAN single point with band energies (36 atoms, 48 k-points, bands at 4 k-points): 15 s on 16 vCPUs (AMD EPYC).", "Our DFT code, r²SCAN DFPT Γ-point phonons, permittivity and Born charges with their ground state (36 atoms, 60 k-points, further k-points of its own for the field's response): 5.7 min on 16 vCPUs (AMD EPYC).", "pydefect, finite-size charge corrections, 9 runs: 3 to 6 s each on 4 vCPUs, summing to 37 s.", "Our DFT code, r²SCAN single point, 2 runs (108 atoms, 1 k-point): 2.1 min and 2.4 min (charged cell) on 4 vCPUs (Intel Xeon).", "Its runs, timed or not, include those on the perfect crystal, and any on an element, but not those behind its hull of competing phases."]}}